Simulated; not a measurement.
{"formula": "NaCuC2", "space_group": "P4/mmm", "property": "refractive index and optical absorption", "method": {"name": "r²SCAN by independent particles, moved to HSE06's gap, without excitons, local fields, phonons or spin–orbit coupling", "program": "dft", "known_error": "In our tests on 54 crystals with direct gaps over 1.2 eV, it missed the refractive index measured below the gap by 3% on average, while Abbe numbers were about a quarter too high, and absorption near the edge was often only half the measured."}, "notes": ["Local fields, which are strong in a molecule or a molecular ion, would lower the index most along its bonds, and can halve the birefringence.", "The onsets share the error of HSE06's gap. In our tests on 80 compounds of Cu or Ag, HSE06 missed the measured gap by 0.35 eV on average, and was usually too narrow.", "The remaining notes are on the crystal's structure and ground state.", "In an intermetallic compound, boride, carbide or silicide of a transition metal, the gap in r²SCAN can be too wide as well as too narrow."], "values": {"refractive_index_at_long_wavelengths": 2.07, "electronic_permittivity": 4.29, "refractive_index_at_589_nm": 2.27, "refractive_index_at_589_nm_by_polarisation": {"across c": 1.93, "along c": 2.84}, "birefringence_at_long_wavelengths": 0.701, "birefringence_at_589_nm": 0.907, "abbe_number": null, "onset_of_direct_absorption_at_1_per_μm_eV": 2.7, "onset_above_band_gap_eV": 0.72, "onset_of_direct_absorption_at_10_per_μm_eV": 2.9, "direct_absorption_at_589_nm_per_μm": 0, "efficiency_of_an_ideal_solar_cell_0.5_μm_thick_by_direct_absorption_percent": 6.3}, "structure": {"cell": {"a": 3.725, "c": 4.913}, "sites": [["Na", "1a", 0, 0, 0], ["Cu", "1d", 0.5, 0.5, 0.5], ["C", "2h", 0.5, 0.5, 0.1266]], "relaxed_in": "r²SCAN", "starting_structure": "a calculated one from the Materials Cloud three-dimensional crystals database, as copied in the data set Massive Atomic Diversity"}, "ground_state": {"method": "r²SCAN", "program": "dft", "energy_above_hull_meV_per_atom": 283, "magnetic_order": "none"}, "notes_on_the_results": {"notes": ["Every transition is moved up by 0.99 eV, which makes the least direct gap 2.13 eV, as in HSE06. The band gap in HSE06 is 1.98 eV, and without phonons nothing is absorbed between the two.", "The transition across r²SCAN's least direct gap, at R, is forbidden or nearly so: its Kane energy 2|p|²/m is under 0.01 eV. The first transition at that point whose mean Kane energy is 1 eV or more lies 0.57 eV higher.", "Direct absorption that is under 1 per μm, but can still matter in a thick piece, begins at the least direct gap of 2.13 eV.", "Some polarisation reaches 1 per μm at 2.68 eV, and at 2.89 eV all of them do, a spread of 0.21 eV. By axis, it is first reached at 2.89 eV across c and 2.68 eV along c.", "Up to 9 eV, the mean ε₂, smoothed by 0.1 eV, has peaks of 5.3 at 3.7 eV and 2.6 at 8.4 eV.", "The mean index rises by 0.2635 from 656 to 486 nm, for an Abbe number of 4.8, which doesn't count, since the crystal absorbs at or near those wavelengths.", "Sunlight (AM1.5G) offers 15.1 mA/cm² above the band gap of 1.98 eV, of which a film 500 nm thick on a mirror, with no reflection at its front, absorbs 4.1 by direct transitions. With only the radiative loss of a perfect absorber with that gap, a film's efficiency would be 6.3%."]}, "run_times": {"this_property": ["HSE06 single point with band energies (4 atoms, 216 k-points, bands at 5 k-points): 8 s on 16 vCPUs (AMD EPYC).", "r²SCAN single point with independent-particle optics (4 atoms, 256 k-points, 33 bands, k·p interpolation between the k-points): 16 s on 4 vCPUs (AMD EPYC).", "r²SCAN single point with independent-particle optics (4 atoms, 256 k-points, 1 k-point for the optics, 7 empty bands): 4 s on 4 vCPUs (AMD EPYC).", "Together these used 3.5 vCPU-minutes."]}}